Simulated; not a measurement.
{"formula": "Ca2ScTaO6", "space_group": "P2_1/c", "property": "Seebeck coefficient against doping and temperature", "of": {"carriers": "holes"}, "method": {"name": "Boltzmann equation at a constant relaxation time, on r²SCAN's bands with spin–orbit coupling", "program": "The DFT code and BoltzTraP2 26.3.1", "known_error": "In our only tests with gaps over 1 eV in r²SCAN, on three oxides and TiCoSb, whose gaps reach 2.2 eV, it fell short of all 14 measured coefficients, typically by a third."}, "notes": ["BoltzTraP2 interpolated the bands from 193 k-points that symmetry leaves distinct, and misses further points near the edges by about 2 meV.", "Each mass is that of one parabolic band with as many holes and the same conductivity or Seebeck coefficient.", "The values without an axis are for grains of all orientations side by side. In so low a symmetry the axes are the conductivity's principal ones, which are found anew at each doping and temperature.", "While one sign of carrier conducts, the coefficient depends on how the relaxation time changes with energy, and not on its length. The second set of values has scattering in proportion to the density of states, which in doped crystals missed measurements by more, nearly always falling short, and sometimes had the wrong sign.", "Doping only moves the Fermi level in the static crystal's bands, which is crude at 10²¹ per cm³. Phonon drag and polarons are left out, and whether the crystal can be so doped or so heated isn't calculated.", "The remaining notes are on the crystal's structure and ground state.", "In a wide-gap oxide of Ti, V, Nb, Ta, Mo or W, the gap in r²SCAN is typically 0 to 15% below the measured edge of absorption, by our tests."], "caution": "Some of these results are doubtful; see the notes after them.", "values": {"net_doping_per_cm3": [1e+18, 1e+19, 1e+20, 1e+21], "seebeck_coefficient_microvolt_per_K": {"300 K": [703, 506, 318, 168], "600 K": [853, 654, 457, 268], "900 K": [916, 718, 520, 325]}, "seebeck_coefficient_with_scattering_by_density_of_states_microvolt_per_K": {"300 K": [558, 360, 171, 18], "600 K": [717, 519, 322, 137], "900 K": [803, 605, 408, 218]}, "seebeck_coefficient_by_axis_microvolt_per_K": {"best conducting": {"300 K": [665, 468, 279, 133], "600 K": [824, 626, 429, 243], "900 K": [894, 696, 498, 304]}, "second": {"300 K": [764, 566, 373, 198], "600 K": [879, 680, 483, 289], "900 K": [937, 739, 541, 345]}, "third": {"300 K": [749, 552, 364, 204], "600 K": [872, 674, 476, 282], "900 K": [923, 725, 526, 330]}}, "conductivity_over_relaxation_time_1e18_per_ohm_m_s": {"300 K": [0.007, 0.069, 0.65, 4.6], "600 K": [0.0032, 0.032, 0.32, 2.9], "900 K": [0.0024, 0.024, 0.24, 2.3]}, "conductivity_over_relaxation_time_by_axis_1e18_per_ohm_m_s": {"best conducting": {"300 K": [0.012, 0.12, 1.1, 6.6], "600 K": [0.0042, 0.042, 0.42, 3.7], "900 K": [0.0029, 0.029, 0.28, 2.7]}, "second": {"300 K": [0.0044, 0.044, 0.43, 3.8], "600 K": [0.0028, 0.028, 0.27, 2.6], "900 K": [0.0023, 0.023, 0.23, 2.3]}, "third": {"300 K": [0.0043, 0.042, 0.41, 3.4], "600 K": [0.0026, 0.026, 0.26, 2.4], "900 K": [0.0021, 0.021, 0.21, 2.0]}}, "fermi_level_below_the_valence_band_top_eV": {"300 K": [-0.14, -0.08, -0.02, 0.05], "600 K": [-0.38, -0.26, -0.14, -0.02], "900 K": [-0.64, -0.46, -0.28, -0.1]}, "conductivity_mass_in_electron_masses": {"300 K": [4.0, 4.1, 4.3, 6.1], "600 K": [8.8, 8.8, 8.9, 9.7], "900 K": [12, 12, 12, 12]}, "seebeck_mass_in_electron_masses": {"300 K": [5.1, 5.1, 5.4, 7.3], "600 K": [8.1, 8.1, 8.1, 8.5], "900 K": [8.8, 8.8, 8.8, 8.9]}, "highest_power_factor_over_relaxation_time_1e10_W_per_m_K2_s": {"300 K": 13, "600 K": 21, "900 K": 25}, "doping_at_that_power_factor_per_cm3": {"300 K": 1e+21, "600 K": 1e+21, "900 K": 1e+21}, "seebeck_coefficient_at_that_power_factor_microvolt_per_K": {"300 K": 168, "600 K": 268, "900 K": 325}, "gap_of_these_bands_eV": 4.28}, "structure": {"cell": {"a": 5.487, "b": 5.655, "c": 9.586, "beta": 124.97}, "sites": [["Ca", "4e", 0.2612, 0.0507, 0.7486], ["Sc", "2a", 0, 0, 0], ["Ta", "2d", 0.5, 0, 0.5], ["O", "4e", 0.1598, 0.0337, 0.2573], ["O", "4e", 0.2576, 0.6964, 0.0492], ["O", "4e", 0.3601, 0.2108, 0.0536]], "relaxed_in": "r²SCAN", "starting_structure": "a calculated one from the Materials Project"}, "ground_state": {"method": "r²SCAN", "program": "dft", "energy_above_hull_meV_per_atom": 0, "magnetic_order": "none"}, "notes_on_the_results": {"notes": ["The bands have a gap of 4.28 eV, against a gap of 4.34 eV without spin–orbit coupling.", "Within 0.3 eV of their top, the valence bands have maxima at Γ (one valley), at Γ (one valley, 0.04 eV lower), at a point near k = (0.49, 0.33, −0.67) (one valley, 0.13 eV lower), at Γ (one valley, 0.13 eV lower) and further off at other points. Here k is in the reciprocal axes of the conventional cell. Valleys with a barrier of under 15 meV between them count as one.", "The highest power factor is sought among the dopings of 10¹⁷ to 10²¹ per cm³ that give the coefficient the carriers' own sign, and leave the Fermi level within 0.5 eV of the gap. At 300, 600 and 900 K it is still rising at one of those limits."]}, "run_times": {"this_property": ["r²SCAN+SOC single point with band energies, 3 runs (20 atoms, 36 k-points): from 16 s (bands at 12 k-points) to 86 s (bands at 165 k-points) on 16 vCPUs (AMD EPYC), summing to 2.2 min.", "BoltzTraP2, band interpolation and Boltzmann transport (20 atoms, 22 bands, 193 irreducible k-points): 6 s on 4 vCPUs (AMD EPYC).", "BoltzTraP2, band interpolation and search for valleys (20 atoms, 22 bands, 193 irreducible k-points): 3 s on 4 vCPUs (AMD EPYC).", "Together these used 36 vCPU-minutes."]}}